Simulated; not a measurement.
{"formula": "FrFeMo2O8", "space_group": "P-3", "property": "magnetic ordering temperature, exchange couplings and magnons", "method": {"name": "r²SCAN+U (U = 2.5 eV on Fe and 2.7 eV on Mo) fit to collinear orders' energies, with a classical Monte Carlo", "program": "The DFT code and UppASD 6.0.2", "known_error": "On oxides and fluorides with a U it was mostly too low, and came within a quarter of the measured ordering temperature for 7 of 9 in our first test but only 1 of 11 in a second, where it gave 0.1 to 2 times the measured one, and it was far too high for a ferromagnetic iodide."}, "notes": ["These values belong to the calculated collinear order, which may well not be the real one, and another order would have others.", "The couplings are from the energies of collinear orders, with the relaxed crystal held. 6 runs were made, in cells of up to 24 atoms. The k-meshes have 24 to 32 points.", "The model leaves out anisotropy, which can hold a collinear order against a small gain.", "The Curie–Weiss temperature is much rougher than an ordering temperature, and can have the wrong sign where couplings compete.", "A coupling's neighbours are the number of such pairs that an atom of its first site has, on average.", "With the same couplings, quantum spins S would have mean-field and Curie–Weiss temperatures (S + 1)/S times as large as these classical ones.", "With a U the couplings and magnons may still be too strong. Classical spins order too low, which can hide that in the temperature.", "The values leave out spin–orbit coupling.", "The remaining notes are on the crystal's structure and ground state.", "Nearly all the compounds of Fr from which the hull is built are copies of like elements' compounds, so a missing competing phase is likelier than usual.", "In our tests on oxides, the gap in r²SCAN with a U missed measured ones by 0.5 eV on average, and was about as often too wide as too narrow.", "r²SCAN+U can choose the wrong magnetic order, or give one to a crystal that really has none."], "caution": "Some of these results are doubtful; see the notes after them.", "structure": {"cell": {"a": 5.569, "c": 8.487}, "sites": [["Fr", "1a", 0, 0, 0], ["Fe", "1b", 0, 0, 0.5], ["Mo", "2d", "1/3", "2/3", 0.3002], ["O", "2d", "1/3", "2/3", 0.0968], ["O", "6g", 0.0871, 0.3254, 0.3628]], "relaxed_in": "r²SCAN+U (U = 2.5 eV on Fe and 2.7 eV on Mo)", "starting_structure": "a guess, made by putting other elements into another crystal's structure, with its cell estimated from like compounds, by learned potentials and a fit to DFT's volumes"}, "values": {"neel_temperature_K": null, "mean_field_temperature_K": null, "curie_weiss_temperature_K": -14, "model_keeps_the_order": false, "magnon_bandwidth_meV": null, "mean_spins_with_what_they_induce_μB": {"Fe": 5.0}, "chief_couplings": [{"pair": "Fe–Fe", "distance_Å": 5.57, "neighbours": 6, "spins": "67% opposed", "J_meV": -0.58}, {"pair": "Fe–Fe", "distance_Å": 8.49, "neighbours": 2, "spins": "parallel", "J_meV": 0.0}]}, "ground_state": {"method": "r²SCAN+U", "program": "dft", "energy_above_hull_meV_per_atom": 0, "magnetic_order": "antiferromagnetic"}, "notes_on_the_results": {"notes": ["They are fitted to E = −Σ J e·e over pairs of unit vectors, so a positive J favours parallel spins. There are 2 couplings, out to 8.5 Å, which take in those of longer bonds. The fit misses the energies by 0.00 meV per spin, where those energies span 2.3 meV per spin.", "All of one atom's couplings add up to: Fe +1.16 meV. In such a sum each counts as positive where it favours this order. In the model, parallel spins lie 2.3 meV per spin above this order, with the structure held.", "Cooled in UppASD, the model ends in a spiral or canted state, 0.30 meV per spin below this order. That gain is 33.9% of the cooled state's energy. In that state the Fe–Fe pairs at 5.57 Å that are parallel in this order have a mean cosine of −0.50, and the Fe–Fe pairs at 5.57 Å that are opposed in this order have a mean cosine of −0.50.", "In a classical Monte Carlo (UppASD) the cooled state orders at 2.2 K, against 6.8 K in mean field. Since that state isn't the collinear order that was calculated, neither of its temperatures is given as a value. In one direction its order has next to no stiffness, since its layers or chains are hardly coupled or since couplings cancel, and a lone layer or chain of such spins never quite orders. So the Monte Carlo's figure is only an estimate: the temperature at which the order spreads across the finite sample that was simulated, or across one of its layers. Whether and where the real crystal orders would depend on its anisotropy and on quantum fluctuations, which are left out."]}, "run_times": {"this_property": ["r²SCAN+U single point, 6 runs (24 atoms, spin-polarised): from 16 s (32 k-points) to 51 s (24 k-points) on 16 vCPUs (Intel Xeon), summing to 3.1 min.", "UppASD, classical Heisenberg Monte Carlo temperature scan with the model's ground state (2 spins and 8 couplings per cell, supercells of some thousands of spins): 40 s on 16 vCPUs (AMD EPYC).", "Together these used 60 vCPU-minutes."]}}